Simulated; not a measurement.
{"formula": "K2LiInAs2", "space_group": "Cmce", "property": "phonon spectrum", "method": {"name": "harmonic phonons by finite displacements in r²SCAN+rVV10", "program": "The DFT code for the forces and phonopy 4.13 for the interpolation, with our own scripts for the force constants and sums", "known_error": "In our tests of r²SCAN on insulators without moments, the highest optical frequency at Γ, without any longitudinal shift, was typically 1.3% from the measured one (91 crystals) and the entropy at 298 K 1.2% (62), with nine in ten within about 6 and 4%, but one soft polar mode was 30% too low."}, "notes": ["The force constants are from frozen waves at 6 distinct wavevectors, on a superlattice that is at least 12 Å across.", "The LO–TO splitting is from Born charges and ε∞ found by perturbation theory with r²SCAN.", "The sums over the modes are given whether or not the crystal survives to each temperature, and leave out anharmonicity and thermal expansion.", "An instability between the calculated wavevectors could be missed, as could a weak one to a uniform strain.", "The Debye temperature is that of a Debye spectrum with the same mean frequency, and can lie far from the usual one, which rests on the sound waves.", "The dispersion's lines are in the reciprocal axes of the conventional cell, and run from Γ up to the wave that doubles the primitive cell. A point with * is interpolated, which is least sure for the lowest branches, and can make a real mode imaginary. At ζ = 0 the longitudinal modes have their shift for that direction.", "Wavevectors q are in the reciprocal axes of the conventional cell. After ≡ comes the shortest equivalent one.", "The remaining notes are on the crystal's structure and ground state.", "The gap in r²SCAN+rVV10 is typically 20 to 30% too narrow, by our tests."], "structure": {"cell": {"a": 12.818, "b": 15.461, "c": 6.367}, "sites": [["K", "8e", 0.25, 0.1766, 0.25], ["K", "8f", 0, 0.1741, 0.7263], ["Li", "8d", 0.3805, 0, 0], ["In", "8d", 0.1319, 0, 0], ["As", "8e", 0.25, 0.3987, 0.25], ["As", "8f", 0, 0.0984, 0.2312]], "relaxed_in": "r²SCAN+rVV10", "starting_structure": "a measured one from the Crystallography Open Database"}, "values": {"has_imaginary_modes": false, "highest_frequency_cm-1": 326, "optical_frequencies_at_gamma_cm-1": [60, 61, 64, 69, 73, 73, 82, 82, 85, 88, 90, 90, 92, 94, 98, 99, 100, 104, 106, 107, 108, 109, 110, 111, 111, 113, 115, 118, 119, 124, 124, 124, 126, 128, 129, 129, 132, 134, 134, 135, 143, 160, 161, 162, 162, 164, 165, 172, 175, 181, 182, 186, 187, 190, 190, 191, 197, 259, 268, 276, 282, 282, 290, 302, 307, 307, 313, 318, 326], "frequencies_at_zone_boundary_cm-1": {"q = (1, 0, 0) ≡ (0, 1, 0)": [28, 28, 52, 54, 57, 58, 62, 78, 79, 80, 83, 86, 89, 90, 90, 92, 92, 94, 94, 99, 104, 105, 105, 106, 110, 114, 115, 115, 115, 115, 117, 119, 125, 126, 127, 129, 129, 132, 132, 132, 135, 136, 136, 136, 159, 160, 160, 162, 171, 172, 172, 173, 180, 182, 185, 187, 188, 192, 194, 202, 259, 268, 280, 281, 282, 290, 299, 304, 308, 311, 320, 324], "q = (1/2, 1/2, 0)": [36, 36, 39, 39, 54, 54, 74, 74, 81, 81, 86, 86, 92, 92, 92, 92, 93, 93, 94, 94, 102, 102, 104, 104, 110, 110, 113, 113, 118, 118, 120, 120, 123, 123, 127, 127, 130, 130, 131, 131, 137, 137, 138, 138, 161, 161, 163, 163, 166, 166, 173, 173, 185, 185, 187, 187, 190, 190, 198, 198, 272, 272, 272, 272, 291, 291, 302, 302, 309, 309, 322, 322], "q = (0, 0, 1/2)": [53, 53, 56, 56, 68, 68, 69, 69, 77, 77, 78, 78, 90, 90, 91, 91, 95, 95, 100, 100, 102, 102, 106, 106, 109, 109, 110, 110, 111, 111, 116, 116, 125, 125, 126, 126, 128, 128, 140, 140, 145, 145, 146, 146, 160, 160, 163, 163, 166, 166, 171, 171, 186, 186, 188, 188, 191, 191, 197, 197, 263, 263, 281, 281, 290, 290, 292, 292, 312, 312, 324, 324], "q = (1/2, 1/2, 1/2)": [55, 55, 62, 62, 65, 65, 73, 73, 78, 78, 83, 83, 90, 90, 93, 93, 95, 95, 100, 100, 103, 103, 106, 106, 107, 107, 113, 113, 114, 114, 116, 116, 120, 120, 120, 120, 134, 134, 137, 137, 140, 140, 142, 142, 159, 159, 162, 162, 169, 169, 170, 170, 186, 186, 188, 188, 194, 194, 196, 196, 265, 265, 278, 278, 290, 290, 291, 291, 313, 313, 322, 322], "q = (1, 0, 1/2)": [61, 61, 64, 64, 67, 67, 75, 75, 79, 79, 81, 81, 89, 89, 90, 90, 97, 97, 101, 101, 102, 102, 106, 106, 110, 110, 111, 111, 114, 114, 117, 117, 119, 119, 126, 126, 132, 132, 133, 133, 136, 136, 140, 140, 156, 156, 164, 164, 167, 167, 172, 172, 188, 188, 189, 189, 194, 194, 196, 196, 263, 263, 281, 281, 290, 290, 291, 291, 310, 310, 324, 324]}, "dispersion_cm-1": {"(ζ, 0, 0)": {"ζ = 0": [0, 0, 0, 60, 61, 64, 69, 73, 73, 82, 82, 85, 88, 90, 91, 91, 94, 98, 99, 100, 104, 106, 107, 108, 109, 110, 111, 111, 113, 115, 119, 121, 123, 124, 124, 126, 128, 129, 129, 132, 134, 135, 138, 143, 161, 162, 162, 164, 165, 169, 172, 175, 181, 186, 187, 190, 190, 191, 197, 199, 268, 274, 276, 282, 282, 290, 302, 307, 307, 313, 318, 326], "ζ = 1/2*": [26, 33, 45, 50, 50, 52, 73, 75, 78, 81, 84, 84, 89, 90, 94, 95, 95, 96, 96, 96, 100, 101, 102, 104, 110, 111, 112, 114, 115, 118, 120, 120, 121, 126, 127, 129, 129, 130, 131, 134, 134, 137, 138, 140, 160, 161, 162, 162, 166, 170, 171, 174, 185, 185, 186, 187, 190, 192, 193, 201, 269, 272, 272, 277, 291, 291, 301, 303, 309, 309, 321, 323], "ζ = 1": [28, 28, 52, 54, 57, 58, 62, 78, 79, 80, 83, 86, 89, 90, 90, 92, 92, 94, 94, 99, 104, 105, 105, 106, 110, 114, 115, 115, 115, 115, 117, 119, 125, 126, 127, 129, 129, 132, 132, 132, 135, 136, 136, 136, 159, 160, 160, 162, 171, 172, 172, 173, 180, 182, 185, 187, 188, 192, 194, 202, 259, 268, 280, 281, 282, 290, 299, 304, 308, 311, 320, 324]}, "(0, ζ, 0)": {"ζ = 0": [0, 0, 0, 60, 61, 64, 69, 73, 73, 82, 82, 85, 88, 90, 90, 91, 94, 98, 99, 100, 104, 106, 107, 108, 109, 111, 111, 113, 113, 115, 118, 119, 123, 124, 126, 128, 128, 129, 132, 134, 134, 135, 143, 146, 159, 161, 162, 162, 164, 165, 175, 175, 181, 182, 186, 187, 190, 191, 197, 197, 259, 268, 276, 282, 282, 290, 302, 307, 309, 313, 318, 326], "ζ = 1/2*": [19, 20, 38, 55, 56, 60, 67, 76, 79, 80, 85, 85, 86, 91, 92, 92, 93, 95, 96, 100, 104, 104, 106, 108, 109, 113, 113, 114, 117, 117, 118, 120, 122, 123, 125, 128, 129, 131, 132, 135, 135, 136, 139, 139, 158, 160, 162, 163, 167, 167, 174, 175, 180, 182, 186, 187, 189, 191, 196, 200, 259, 268, 277, 282, 282, 290, 301, 306, 308, 312, 319, 325], "ζ = 1": [28, 28, 52, 54, 57, 58, 62, 78, 79, 80, 83, 86, 89, 90, 90, 92, 92, 94, 94, 99, 104, 105, 105, 106, 110, 114, 115, 115, 115, 115, 117, 119, 125, 126, 127, 129, 129, 132, 132, 132, 135, 136, 136, 136, 159, 160, 160, 162, 171, 172, 172, 173, 180, 182, 185, 187, 188, 192, 194, 202, 259, 268, 280, 281, 282, 290, 299, 304, 308, 311, 320, 324]}, "(0, 0, ζ)": {"ζ = 0": [0, 0, 0, 60, 61, 64, 69, 73, 73, 82, 82, 85, 88, 90, 90, 91, 94, 98, 99, 100, 105, 106, 107, 108, 109, 110, 111, 111, 113, 115, 118, 123, 124, 124, 126, 126, 128, 129, 132, 134, 134, 135, 135, 143, 159, 161, 162, 162, 164, 165, 172, 175, 181, 182, 187, 188, 190, 191, 197, 211, 259, 268, 276, 282, 282, 290, 302, 307, 313, 318, 323, 326], "ζ = 1/4*": [26, 32, 50, 59, 60, 65, 68, 68, 77, 80, 85, 86, 88, 89, 92, 95, 95, 96, 97, 98, 98, 102, 102, 108, 110, 110, 112, 114, 114, 116, 116, 120, 120, 123, 123, 131, 131, 131, 135, 136, 138, 141, 142, 143, 157, 162, 162, 163, 164, 166, 171, 175, 182, 183, 188, 188, 191, 191, 196, 207, 260, 267, 277, 282, 284, 290, 298, 300, 311, 319, 320, 326], "ζ = 1/2": [53, 53, 56, 56, 68, 68, 69, 69, 77, 77, 78, 78, 90, 90, 91, 91, 95, 95, 100, 100, 102, 102, 106, 106, 109, 109, 110, 110, 111, 111, 116, 116, 125, 125, 126, 126, 128, 128, 140, 140, 145, 145, 146, 146, 160, 160, 163, 163, 166, 166, 171, 171, 186, 186, 188, 188, 191, 191, 197, 197, 263, 263, 281, 281, 290, 290, 292, 292, 312, 312, 324, 324]}}, "density_of_states": {"bin_width_cm-1": 20, "percent_of_modes": [0, 1, 4, 7, 14, 18, 14, 4, 9, 10, 1, 0, 0, 5, 5, 4, 3]}, "mean_frequency_cm-1": 150, "mean_frequency_by_element_cm-1": {"K": 114, "Li": 286, "In": 120, "As": 133}, "debye_temperature_of_the_mean_frequency_K": 288, "widest_gap_cm-1": 48, "branch_groups": [{"branches": 44, "range_cm-1": [0, 146], "kinetic_energy_percent": {"K": 52, "As": 30, "In": 17}}, {"branches": 16, "range_cm-1": [156, 211], "kinetic_energy_percent": {"As": 66, "In": 27}}, {"branches": 12, "range_cm-1": [259, 326], "kinetic_energy_percent": {"Li": 95}}], "zero_point_energy_meV_per_atom": 27.9, "vibrational_free_energy_meV_per_atom": {"50 K": 27, "100 K": 23, "200 K": 1, "298 K": -32, "600 K": -177, "1000 K": -428}, "vibrational_entropy_J_per_K_mol_atoms": {"50 K": 4.5, "100 K": 13.6, "200 K": 27.5, "298 K": 36.7, "600 K": 53.7, "1000 K": 66.3}, "isochoric_heat_capacity_J_per_K_mol_atoms": {"50 K": 9.0, "100 K": 17.2, "200 K": 22.3, "298 K": 23.7, "600 K": 24.6, "1000 K": 24.8}, "isochoric_specific_heat_at_298_K_J_per_g_K": 0.406, "mean_on_site_force_constant_N_per_m": {"K": 32, "Li": 34, "In": 119, "As": 89}, "rms_displacement_along_one_axis_at_298_K_Å": {"K": 0.138, "Li": 0.141, "In": 0.103, "As": 0.107}, "rms_displacement_along_one_axis_at_0_K_Å": {"K": 0.064, "Li": 0.095, "In": 0.04, "As": 0.045}, "rms_displacement_by_axis_at_298_K_Å": {"K": {"a": 0.141, "b": 0.137, "c": 0.136}, "Li": {"a": 0.138, "b": 0.149, "c": 0.137}, "In": {"a": 0.098, "b": 0.11, "c": 0.102}, "As": {"a": 0.104, "b": 0.112, "c": 0.105}}}, "ground_state": {"method": "r²SCAN+rVV10", "program": "dft", "energy_above_hull_meV_per_atom": 0, "magnetic_order": "none"}, "notes_on_the_results": {"notes": ["The optical frequencies at Γ are without the shift of the longitudinal modes, which takes none above the highest.", "The zone's boundary is listed only where a wave doubles the cell. The softest mode there has 46% of its kinetic energy on As, 39% on In and 13% on K, and moves the atoms mostly along a."]}, "run_times": {"this_property": ["r²SCAN+rVV10 single point, 94 runs: from 11 s (24 atoms, 64 k-points) to 2.0 min (48 atoms, 32 k-points) on 16 vCPUs, summing to 70 min.", "r²SCAN DFPT permittivity and Born charges with their ground state (24 atoms, 45 k-points, further k-points of its own for the field's response): 64 s on 16 vCPUs (AMD EPYC).", "phonopy, phonon spectrum and thermal properties from given force constants (24 atoms): 6 s on 4 vCPUs (Intel Xeon).", "phonopy, phonon density of states from given force constants (24 atoms): 2 s on 4 vCPUs (Intel Xeon).", "phonopy, phonon dispersion from given force constants (24 atoms): 2 s on 4 vCPUs (Intel Xeon).", "Together these used 19 vCPU-hours."]}}